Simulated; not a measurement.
{"formula": "Ca2MnFeO5", "space_group": "Pnma", "property": "magnetic ordering temperature, exchange couplings and magnons", "method": {"name": "r²SCAN linear response, with a classical Monte Carlo", "program": "The DFT code and UppASD 6.0.2"}, "notes": ["The spins are turned slightly, with all the electrons free to relax, and the energy is mapped on E = −Σ J e·e over pairs of unit vectors, so a positive J favours parallel spins.", "The magnons are from linear spin-wave theory without anisotropy.", "The response leaves out the U with which the crystal was relaxed.", "The Curie–Weiss temperature is much rougher than an ordering temperature, and can have the wrong sign where couplings compete.", "A coupling's neighbours are the number of such pairs that an atom of its first site has, on average.", "An element's sites are numbered as they come in the structure.", "The remaining notes are on the crystal's structure and ground state.", "In our tests on oxides, the gap in r²SCAN with a U missed measured ones by 0.5 eV on average, and was about as often too wide as too narrow.", "r²SCAN+U can choose the wrong magnetic order, or give one to a crystal that really has none."], "values": {"neel_temperature_K": 406, "mean_field_temperature_K": 742, "curie_weiss_temperature_K": -729, "model_keeps_the_order": true, "magnon_bandwidth_meV": 100, "fastest_magnon_speed_km_per_s": 35, "slowest_magnon_speed_km_per_s": 15, "mean_spins_with_what_they_induce_μB": {"Mn": 3.78, "Fe": 4.74}, "chief_couplings": [{"pair": "Fe–Fe", "distance_Å": 3.35, "neighbours": 2, "spins": "opposed", "J_meV": -68.1}, {"pair": "Mn–Mn", "distance_Å": 3.79, "neighbours": 4, "spins": "opposed", "J_meV": -6.3}, {"pair": "Mn–Mn", "distance_Å": 5.43, "neighbours": 2, "spins": "parallel", "J_meV": -1.8}, {"pair": "Mn–Mn", "distance_Å": 7.57, "neighbours": 4, "spins": "parallel", "J_meV": 1.8}, {"pair": "Mn–Fe", "distance_Å": 3.88, "neighbours": 2, "spins": "opposed", "J_meV": -47.1}, {"pair": "Mn–Fe", "distance_Å": 5.45, "neighbours": 2, "spins": "parallel", "J_meV": -0.9}]}, "measured": ["Measured: Néel temperature 407 K (brownmillerite, approximate, Gy-type order).", "Measured: Néel temperature 407 K (brownmillerite)."], "structure": {"cell": {"a": 5.283, "b": 15.433, "c": 5.426}, "sites": [["Ca", "8d", 0.0228, 0.1109, 0.4804], ["Mn", "4a", 0, 0, 0], ["Fe", "4c", 0.0534, 0.25, 0.9404], ["O", "4c", 0.4121, 0.25, 0.8854], ["O", "8d", 0.0288, 0.6425, 0.9319], ["O", "8d", 0.226, 0.5142, 0.2749]], "relaxed_in": "r²SCAN+U (U = 1.7 eV on Mn and 2.5 eV on Fe)", "starting_structure": "a calculated one from the Materials Project"}, "ground_state": {"method": "r²SCAN+U", "program": "dft", "energy_above_hull_meV_per_atom": 6, "magnetic_order": "antiferromagnetic"}, "notes_on_the_results": {"notes": ["In this calculation it is an insulator. The moment on O2 (0.17 μB) counts as induced, and not as a spin. Induced moments are by Hirshfeld's partitioning.", "All of one atom's couplings add up to: Mn +118, Fe +232 meV. In such a sum each counts as positive where it favours this order. The model fades them out between 7 and 14 Å, and each sum is of the faded ones, though the chief couplings are given whole. In the model, parallel spins lie 177 meV per spin above this order, with the structure held.", "In the model this order is stable against every small turn, so no spiral, canting or other order lies lower.", "The response is on a k-mesh of 72 points, with a smearing of 0.05 eV.", "With the same couplings, quantum spins that all had one S would have mean-field and Curie–Weiss temperatures (S + 1)/S times as large as these classical ones. But the model's moments differ in size, and if the real spins do too, no such factor holds.", "For Cr, Mn, Fe and Ni, r²SCAN's couplings are usually too strong (judging by Alaei et al., arXiv:2504.15764). Classical spins order too low, which partly hides that in the temperature."]}, "run_times": {"this_property": ["r²SCAN single point (36 atoms, 32 k-points, spin-polarised, light settings): 30 s on 16 vCPUs (AMD EPYC).", "r²SCAN single point with exchange couplings (36 atoms, 72 k-points, spin-polarised): 12 min on 16 vCPUs (Intel Xeon).", "UppASD, classical Heisenberg Monte Carlo temperature scan with the model's ground state and spin waves (8 spins and 820 couplings per cell, supercells of some thousands of spins): 1.8 min on 2 vCPUs (AMD EPYC).", "Together these used 3.5 vCPU-hours."]}}